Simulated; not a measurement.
{"material": "amorphous Ga₂O₃ on InAlAs₂", "family": "amorphous insulators on silicon, germanium and other cubic channels", "design": {"channel": "InAlAs2", "host": "Ga", "guest": null, "share": 0.2, "nitrogen": 0}, "what": "band alignment of amorphous Ga₂O₃ and InAlAs₂(001), as the mean of 10 stacks", "method": "A stack is periodic, with two abrupt interfaces on InAlAs₂(001), and has no native oxide, interlayer, hydrogen or fixed charge. Both of the channel's faces end in Al and In. The insulator has just enough extra anions to take the electrons of the faces' cut bonds. The channel is an unstrained, ordered cell of eight atoms, and not a random alloy. The insulator was melted and quenched between the faces by the learned potential PET-MAD, with every mass set to 25 u, under restraints that keep the channel whole, its back bonds free of anions, the anions apart and the film unpolarised. Then r²SCAN relaxed it for up to about eight steps at one k-point, with the channel's inner planes held, and lined up the two sides by the potentials at their atoms. The insulator's edges are medians over 6 cells of the glass alone, which PET-MAD quenched and r²SCAN relaxed. They are from PBE0 with 1/ε∞ of exact exchange, in one snapshot of PET-MAD's zero-point and 300 K vibrations. The channel's edges are HSE06's at r²SCAN's lattice, with the valence edge raised as spin–orbit coupling raises r²SCAN's. The code is our DFT code, but for the channel's lattice and spin–orbit shift and the glass's ε∞, which are VASP's. The optical permittivity is from r²SCAN in VASP.", "check_against_measurements": {"summary": "This method failed its check, against internal photoemission from one group on 12 channels and photoemission from seven groups on silicon. Between channels, a change in the insulator's conduction edge over the channel's valence edge was 0.68 eV off (root mean square), where 0.5 was allowed and predicting no change gives 0.70. A change of insulator was 0.69 eV off for electrons, against 0.64, and 0.87 for holes, against 0.92. Without silica, both were about twice as far off as predicting no change. Against internal photoemission, the conduction edges of insulators other than silica lay 0.5 eV too low on silicon, on average, and 0.5 eV too high on germanium. Barriers for holes were 0.7 eV too high on average, and Al₂O₃'s and HfO₂'s on silicon 0.9 to 2.3 eV too high. Nine of the alloy channels weren't compared, SiGe among them. The channel's gap, which the barrier for electrons subtracts, is unchecked, as are the density, the permittivity and the bonds.", "properties": {}}, "caveats": ["The potential feels no long-range field, and it sets where the ions near the interface end up, and so the interface's dipole. Melting eight pairs again in r²SCAN moved their mean barriers by up to 0.7 eV, and the standard errors leave that out.", "A stack has a gap if r²SCAN gives it over 0.3 eV at its one k-point. The others are averaged in, and the mean is unsound if they are the majority.", "By our own rule, a cell is partly crystallised if its cations' strongest Bragg peak is over half a perfect crystal's. Glassy ones have 0.15 to 0.4 of it, and some lie between.", "The hybrid's gaps of these glasses can miss those of real films by about 2 eV either way. Silica's is 9.9 eV against a measured 8.9 (Afanas'ev and Stesmans, 2000)."], "percent_of_stacks_with_a_gap": 100.0, "channel_gap_ev": 1.361, "values": {"electron_barrier_ev": -0.553, "hole_barrier_ev": 3.878, "insulator_gap_ev": 4.686, "density_g_cm3": 4.987, "optical_permittivity": 3.396}, "standard_errors_of_sampling": {"electron_barrier_ev": 0.09, "hole_barrier_ev": 0.069, "insulator_gap_ev": 0.081, "density_g_cm3": 0.094, "optical_permittivity": 0.054}, "standard_deviation_between_stacks_ev": 0.207, "with_the_glass_edges_from": {"r2scan": {"electron_barrier_ev": -1.311, "hole_barrier_ev": 2.522}, "hse06": {"electron_barrier_ev": -0.96, "hole_barrier_ev": 3.327}, "dielectric_dependent_pbe0_at_rest": {"electron_barrier_ev": -0.482, "hole_barrier_ev": 4.031}}, "partly_crystallised_but_counted_with_the_rest": {"stacks": "0 of 10", "cells_of_the_glass": "0 of 6"}, "definitions": "The barrier for holes is the channel's valence edge less the insulator's, and that for electrons is the insulator's conduction edge less the channel's. By our own rule, the glass's valence edge passes over one filled level for every 20 anions, which in oxides usually puts it 0.2 to 0.7 eV under the highest, and with nitrogen can put it further. Its conduction edge passes over up to as many empty levels that are spread over fewer than ten atoms.", "run_times": ["r²SCAN and HSE06 on the channel's crystal in our DFT code (8 atoms): 322 s on 16 vCPUs (Intel Xeon).", "melt, quench and vibrations of the glass with PET-MAD, 6 runs (125 atoms): 2,142 to 2,286 s each on 4 vCPUs (AMD EPYC).", "r²SCAN relaxation of the glass in our DFT code, 6 runs (125 atoms): 135 to 645 s each on 16 vCPUs (AMD EPYC, Intel Xeon).", "levels of the glass in our DFT code, once with HSE06 and twice with dielectric-dependent PBE0, 6 runs (125 atoms): 434 to 827 s each on 16 vCPUs (AMD EPYC).", "melt and quench of the insulator on the channel with PET-MAD, 10 runs (270 atoms): 627 to 1,713 s each on 16 vCPUs (AMD EPYC, Intel Xeon).", "r²SCAN relaxation of the stack in our DFT code, 10 runs (270 atoms): 322 to 541 s each on 16 vCPUs (AMD EPYC, Intel Xeon)."]}